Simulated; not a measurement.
{"series": "Ions by the loss of Me-amd from GaMeₙ(Me-amd), in the gas", "what_changes": "the number of Me ligands, n", "about": "These values are gathered from the members' own records, and the series may have further members that aren't given here. A pair of members is compared in the methods that have both. The methods disagree on it if two put it in opposite orders, each by more than any stated margin, and it's otherwise too close to tell if one is within that margin. Signs are counted likewise. A percentage is null where the mean size is within the margin. Agreement between methods doesn't show that they're right.", "quantities": [{"quantity": "the threshold at 0 K of dissociative attachment, with the electron on what is lost, in eV", "methods_and_checks": ["A threshold is the least energy that an electron has to bring for the parts at rest, with no barrier or resonance calculated, and a negative one means that the step gives out energy. Single points in PySCF, in a triple-zeta basis with diffuse functions (quadruple zeta for CCSD(T)), on ωB97X-D3(BJ) structures, with a shared spin–orbit shift and, unless the value is vertical, zero-point energy. A member may never have been made. Each ion has the lowest form that any start reached. Other isomers weren't searched for, and may lie lower. Thresholds of attachment aren't checked against measurements."], "members": [{"member": "e⁻ + Ga(Me-amd) → Ga + Me-amd⁻", "ωB97M-V": 1.93, "PBE0-D3(BJ)": 1.99, "r²SCAN-D4": 1.97, "B2GP-PLYP-D3(BJ)": 2.05, "CCSD(T)": 1.95}, {"member": "e⁻ + GaMe(Me-amd) → GaMe + Me-amd⁻", "ωB97M-V": 0.5, "PBE0-D3(BJ)": 0.71, "r²SCAN-D4": 0.78, "B2GP-PLYP-D3(BJ)": 0.68, "CCSD(T)": 0.58}, {"member": "e⁻ + GaMe2(Me-amd) → GaMe2 + Me-amd⁻", "ωB97M-V": 2.46, "PBE0-D3(BJ)": 2.47, "r²SCAN-D4": 2.39, "B2GP-PLYP-D3(BJ)": 2.58}], "agreement": {"margin": 0.05, "all methods": {"on_each_member's_sign": {"agree": 3, "disagree": 0}, "on_each_pair's_order": {"agree": 3, "disagree": 0}}, "PBE0-D3(BJ) against ωB97M-V": {"on_each_member's_sign": {"agree": 3, "disagree": 0}, "on_each_pair's_order": {"agree": 3, "disagree": 0}, "mean_difference": 0.0933, "mean_absolute_difference_as_percent_of_the_mean_size": 5.7, "mean_absolute_difference_in_changes_between_members_as_percent_of_their_mean_size": 10.2}, "r²SCAN-D4 against ωB97M-V": {"on_each_member's_sign": {"agree": 3, "disagree": 0}, "on_each_pair's_order": {"agree": 3, "disagree": 0}, "mean_difference": 0.0833, "mean_absolute_difference_as_percent_of_the_mean_size": 8.0, "mean_absolute_difference_in_changes_between_members_as_percent_of_their_mean_size": 17.9}, "B2GP-PLYP-D3(BJ) against ωB97M-V": {"on_each_member's_sign": {"agree": 3, "disagree": 0}, "on_each_pair's_order": {"agree": 3, "disagree": 0}, "mean_difference": 0.14, "mean_absolute_difference_as_percent_of_the_mean_size": 8.6, "mean_absolute_difference_in_changes_between_members_as_percent_of_their_mean_size": 3.1}, "CCSD(T) against ωB97M-V": {"on_each_member's_sign": {"agree": 2, "disagree": 0}, "on_each_pair's_order": {"agree": 1, "disagree": 0}, "mean_difference": 0.05, "mean_absolute_difference_as_percent_of_the_mean_size": 4.1, "mean_absolute_difference_in_changes_between_members_as_percent_of_their_mean_size": 4.2}}}, {"quantity": "the threshold at 0 K of dissociative ionisation, in eV", "methods_and_checks": ["A threshold is the least energy that an electron has to bring for the parts at rest, with no barrier or resonance calculated, and a negative one means that the step gives out energy. Single points in PySCF, in a triple-zeta basis with diffuse functions (quadruple zeta for CCSD(T)), on ωB97X-D3(BJ) structures, with a shared spin–orbit shift and, unless the value is vertical, zero-point energy. A member may never have been made. Each ion has the lowest form that any start reached. Other isomers weren't searched for, and may lie lower. The check that follows covers only the members that are marked as within it. On 16 measured thresholds of dissociative ionisation (of halomethanes, three hydrides and three carbonyls), ωB97M-V is off by a mean of 0.25 eV (2.1%), which passes the limit of 3% that was set beforehand, as do its trends."], "members": [{"member": "e⁻ + Ga(Me-amd) → Ga⁺ + Me-amd + 2 e⁻", "ωB97M-V": 9.52, "PBE0-D3(BJ)": 9.6, "r²SCAN-D4": 9.7, "B2GP-PLYP-D3(BJ)": 9.77, "CCSD(T)": 9.68}, {"member": "e⁻ + GaMe(Me-amd) → GaMe⁺ + Me-amd + 2 e⁻", "ωB97M-V": 10.0, "PBE0-D3(BJ)": 10.0, "r²SCAN-D4": 10.07, "B2GP-PLYP-D3(BJ)": 10.21, "CCSD(T)": 10.21}, {"member": "e⁻ + GaMe2(Me-amd) → GaMe2⁺ + Me-amd + 2 e⁻", "ωB97M-V": 10.03, "PBE0-D3(BJ)": 9.95, "r²SCAN-D4": 9.96, "B2GP-PLYP-D3(BJ)": 10.23}], "agreement": {"margin": 0.05, "all methods": {"on_each_member's_sign": {"agree": 3, "disagree": 0}, "on_each_pair's_order": {"agree": 2, "disagree": 0, "too_close_to_tell": 1}}, "PBE0-D3(BJ) against ωB97M-V": {"on_each_member's_sign": {"agree": 3, "disagree": 0}, "on_each_pair's_order": {"agree": 2, "disagree": 0, "too_close_to_tell": 1}, "mean_difference": 0.0, "mean_absolute_difference_as_percent_of_the_mean_size": 0.5, "mean_absolute_difference_in_changes_between_members_as_percent_of_their_mean_size": 31.4}, "r²SCAN-D4 against ωB97M-V": {"on_each_member's_sign": {"agree": 3, "disagree": 0}, "on_each_pair's_order": {"agree": 2, "disagree": 0, "too_close_to_tell": 1}, "mean_difference": 0.06, "mean_absolute_difference_as_percent_of_the_mean_size": 1.1, "mean_absolute_difference_in_changes_between_members_as_percent_of_their_mean_size": 49.0}, "B2GP-PLYP-D3(BJ) against ωB97M-V": {"on_each_member's_sign": {"agree": 3, "disagree": 0}, "on_each_pair's_order": {"agree": 2, "disagree": 0, "too_close_to_tell": 1}, "mean_difference": 0.22, "mean_absolute_difference_as_percent_of_the_mean_size": 2.2, "mean_absolute_difference_in_changes_between_members_as_percent_of_their_mean_size": 9.8}, "CCSD(T) against ωB97M-V": {"on_each_member's_sign": {"agree": 2, "disagree": 0}, "on_each_pair's_order": {"agree": 1, "disagree": 0}, "mean_difference": 0.185, "mean_absolute_difference_as_percent_of_the_mean_size": 1.9, "mean_absolute_difference_in_changes_between_members_as_percent_of_their_mean_size": 10.4}}}, {"quantity": "the threshold at 0 K of dissociative attachment, with the electron on what remains, in eV", "methods_and_checks": ["A threshold is the least energy that an electron has to bring for the parts at rest, with no barrier or resonance calculated, and a negative one means that the step gives out energy. Single points in PySCF, in a triple-zeta basis with diffuse functions (quadruple zeta for CCSD(T)), on ωB97X-D3(BJ) structures, with a shared spin–orbit shift and, unless the value is vertical, zero-point energy. A member may never have been made. Each ion has the lowest form that any start reached. Other isomers weren't searched for, and may lie lower. Thresholds of attachment aren't checked against measurements."], "members": [{"member": "e⁻ + Ga(Me-amd) → Ga⁻ + Me-amd", "note": "One determinant may give only part of the spin–orbit lowering of the free Ga⁻, so thresholds that produce it may be too high.", "ωB97M-V": 3.43, "PBE0-D3(BJ)": 3.23, "r²SCAN-D4": 3.11, "B2GP-PLYP-D3(BJ)": 3.65, "CCSD(T)": 3.45}, {"member": "e⁻ + GaMe2(Me-amd) → GaMe2⁻ + Me-amd", "ωB97M-V": 3.17, "PBE0-D3(BJ)": 3.15, "r²SCAN-D4": 3.07, "B2GP-PLYP-D3(BJ)": 3.42}], "agreement": {"margin": 0.05, "all methods": {"on_each_member's_sign": {"agree": 2, "disagree": 0}, "on_each_pair's_order": {"agree": 0, "disagree": 0, "too_close_to_tell": 1}}, "PBE0-D3(BJ) against ωB97M-V": {"on_each_member's_sign": {"agree": 2, "disagree": 0}, "on_each_pair's_order": {"agree": 1, "disagree": 0}, "mean_difference": -0.11, "mean_absolute_difference_as_percent_of_the_mean_size": 3.3, "mean_absolute_difference_in_changes_between_members_as_percent_of_their_mean_size": 69.2}, "r²SCAN-D4 against ωB97M-V": {"on_each_member's_sign": {"agree": 2, "disagree": 0}, "on_each_pair's_order": {"agree": 0, "disagree": 0, "too_close_to_tell": 1}, "mean_difference": -0.21, "mean_absolute_difference_as_percent_of_the_mean_size": 6.4, "mean_absolute_difference_in_changes_between_members_as_percent_of_their_mean_size": 84.6}, "B2GP-PLYP-D3(BJ) against ωB97M-V": {"on_each_member's_sign": {"agree": 2, "disagree": 0}, "on_each_pair's_order": {"agree": 1, "disagree": 0}, "mean_difference": 0.235, "mean_absolute_difference_as_percent_of_the_mean_size": 7.1, "mean_absolute_difference_in_changes_between_members_as_percent_of_their_mean_size": 11.5}}}]}